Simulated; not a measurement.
{"formula": "C8H10N2OS", "space_group": "P-1", "property": "relaxed structure and formation energy", "method": {"name": "r²SCAN+rVV10", "program": "dft", "known_error": "On molecular and organic crystals with hydrogen in our tests, none with a Hubbard U, it put 14 formation energies 0.1 eV per atom below their measured enthalpies, and made volumes 5% too small, on average. Its competing phases and elements may have used any of our builds. Put on one zero, their energies agreed within 0.13 meV per atom in nine of ten, but about one magnetic run in fifty ended in another state."}, "notes": ["The hull is built from a list of measured and predicted phases of these elements, in the same method. Most of those were relaxed by a learned potential and then loosely by DFT, which in a few left the potential's cell as it was.", "The formation energy leaves out zero-point energy, which matters with so much hydrogen, and in our tests those of compounds rich in N–H bonds lay 0.06 to 0.19 eV per atom below their measured enthalpies.", "The cohesive energy is relative to free atoms, and not to free molecules.", "An organic compound can lie far above the hull and still keep, since its bonds change only over high barriers.", "The groups are judged by their atoms' distances, and leave out bonds to metals.", "A label such as C1 counts that element's sites, in the structure's order.", "The formation energy is relative to graphite, H₂ molecules, O₂ molecules, N₂ molecules and orthorhombic S₈.", "Our list of phases has no other structure of this formula, so none was compared.", "In a crystal of molecules, the gap in r²SCAN+rVV10 was typically 35 to 45% narrower than by G₀W₀ in our tests."], "structure": {"cell": {"a": 6.675, "b": 8.339, "c": 8.817, "alpha": 65.04, "beta": 70.55, "gamma": 82.09}, "sites": [["C", "2i", 0.0045, 0.0049, 0.2827], ["C", "2i", 0.0065, 0.7643, 0.9876], ["C", "2i", 0.0259, 0.5141, 0.2513], ["C", "2i", 0.082, 0.3908, 0.869], ["C", "2i", 0.2033, 0.824, 0.9661], ["C", "2i", 0.2253, 0.5713, 0.2283], ["C", "2i", 0.3121, 0.7266, 0.0862], ["C", "2i", 0.3928, 0.3086, 0.4037], ["H", "2i", 0.0335, 0.1001, 0.7466], ["H", "2i", 0.0466, 0.6042, 0.6361], ["H", "2i", 0.1151, 0.9546, 0.3591], ["H", "2i", 0.1406, 0.949, 0.6441], ["H", "2i", 0.2355, 0.4359, 0.8529], ["H", "2i", 0.2734, 0.9451, 0.8574], ["H", "2i", 0.274, 0.2598, 0.2398], ["H", "2i", 0.3937, 0.5539, 0.3965], ["H", "2i", 0.3961, 0.0822, 0.3714], ["H", "2i", 0.4656, 0.7726, 0.0695], ["O", "2i", 0.109, 0.1501, 0.1253], ["N", "2i", 0.3372, 0.4794, 0.3517], ["N", "2i", 0.3417, 0.2088, 0.3375], ["S", "2i", 0.472, 0.779, 0.4452]], "relaxed_in": "r²SCAN+rVV10", "before_relaxation": {"source": "a measured one from the Crystallography Open Database", "space_group": "P-1", "cell": {"a": 6.733, "b": 8.381, "c": 9.057, "alpha": 63.78, "beta": 72.41, "gamma": 83.43}, "sites": [["C", "2i", 0.0067, 0.0001, 0.281], ["C", "2i", 0.01, 0.7645, 0.986], ["C", "2i", 0.027, 0.5156, 0.2512], ["C", "2i", 0.0799, 0.3901, 0.8696], ["C", "2i", 0.2065, 0.8246, 0.964], ["C", "2i", 0.2262, 0.5728, 0.2276], ["C", "2i", 0.3144, 0.7273, 0.0846], ["C", "2i", 0.3978, 0.311, 0.4001], ["H", "2i", 0.0268, 0.0886, 0.7482], ["H", "2i", 0.0338, 0.586, 0.6518], ["H", "2i", 0.0991, 0.9513, 0.3522], ["H", "2i", 0.1188, 0.9632, 0.6581], ["H", "2i", 0.2113, 0.4294, 0.8548], ["H", "2i", 0.2651, 0.9289, 0.8696], ["H", "2i", 0.286, 0.256, 0.253], ["H", "2i", 0.382, 0.544, 0.391], ["H", "2i", 0.392, 0.103, 0.365], ["H", "2i", 0.4463, 0.7658, 0.0693], ["O", "2i", 0.1063, 0.1509, 0.1269], ["N", "2i", 0.3376, 0.48, 0.352], ["N", "2i", 0.3504, 0.2141, 0.3312], ["S", "2i", 0.4661, 0.7786, 0.4507]]}}, "values": {"formation_energy_eV_per_atom": -0.152, "energy_above_hull_meV_per_atom": 181, "cohesive_energy_eV_per_atom": 4.72, "band_gap_eV": 3.55, "gap_is_direct": false, "least_direct_gap_eV": 3.64, "density_g_per_cm3": 1.44, "volume_Å3_per_atom": 9.53, "magnetic_order": "none", "covalent_groups_of_non_metals_per_formula_unit": {"C8H10N2OS": 1}, "dimensions_of_bonding": 0, "is_polar": false, "nearest_neighbours_Å": {"H–N": 1.01, "C–H": 1.08, "C–N": 1.33, "C–O": 1.36, "C–C": 1.38, "C–S": 1.71}, "neighbours": {"C1": "3 H at 1.09 Å and 1 O at 1.43 Å", "C2": "1 O at 1.36 Å and 2 C at 1.39 and 1.40 Å", "C3, C4, C5 and C7": "1 H at 1.08 to 1.09 Å and 2 C at 1.38 to 1.40 Å (C–C–C 120 to 121°)", "C6": "2 C at 1.39 and 1.40 Å and 1 N at 1.42 Å", "C8": "2 N at 1.33 and 1.34 Å (120° apart) and 1 S at 1.71 Å", "H1, H2, H3, H4, H5, H6 and H10": "1 C at 1.08 to 1.09 Å", "H7": "1 N at 1.01 Å, facing 1 O at 2.21 Å (N–H···O 135°)", "H8 and H9": "1 N at 1.02 to 1.03 Å, facing 1 S at 2.25 to 2.36 Å (N–H···S 164 to 171°)", "O": "2 C at 1.36 and 1.43 Å (116° apart)", "N1": "1 H at 1.03 Å and 2 C at 1.34 and 1.42 Å (C–N–C 126°)", "N2": "2 H at 1.01 and 1.02 Å (119° apart) and 1 C at 1.33 Å", "S": "1 C at 1.71 Å"}, "lowest_mixture_of_other_formulas": [{"formula": "(NH4)2S", "space_group": "Fm-3m", "share_of_atoms": 0.5, "formation_energy_eV_per_atom": -0.377, "structure_is_from": "OQMD"}, {"formula": "C", "share_of_atoms": 0.364}, {"formula": "H2O", "space_group": "R-3", "share_of_atoms": 0.136, "formation_energy_eV_per_atom": -1.067, "structure_is_from": "the Materials Project"}], "energy_above_that_mixture_meV_per_atom": 181}, "measured": ["Measured at an unlisted temperature: a = 6.733 Å, b = 8.381 Å, c = 9.057 Å, α = 63.78°, β = 72.41° and γ = 83.43° (Acta Crystallographica E, 2006; COD 2210750). The relaxed volume is 4.0% smaller. In the measured cell, the relaxed fractional coordinates put every atom but H within 0.08 Å of its measured place, and every H within 0.23 Å. A measured place of H is often rough, above all where it was found with X-rays, which hardly see H and put it too near the atom that it is bonded to.", "Measured: volume 9.93 Å³/atom (100 K, diffraction)."], "notes_on_the_results": {"notes": ["DFT reaches this structure both by itself and after a learned potential has taken the relaxation's first steps. No distortion of lower symmetry was looked for, except any that an order of spins or orbitals brings, so the crystal may be unstable against one.", "The strongest bonds, judged by their lengths, form separate C₈H₁₀ON₂S groups, and the shortest contact between those is H–O at 2.21 Å. Between atoms other than H it is O–N at 3.01 Å.", "No moments survive from a start with parallel spins.", "The band gap is indirect, from a point near k = (0.5, 0.27, 0.47) to a point near k = (0.15, −0.11, 0.2). The least direct gap lies at a point near k = (0.3, −0.01, 0.26). Here k is in the reciprocal axes of the conventional cell."]}, "run_times": {"relaxation_and_ground_state": ["The learned potential PET-MAD, first guess at the structure, which DFT may not use (44 atoms): 19 s on 4 vCPUs (Intel Xeon).", "r²SCAN+rVV10 single point, 2 runs (44 atoms, 36 k-points, spin-polarised): 11 to 12 s each on 16 vCPUs (AMD EPYC).", "r²SCAN+rVV10 relaxation, 5 runs (44 atoms): from 10 s (36 k-points, 2 steps) to 30 s (36 k-points, 14 steps) on 16 vCPUs (AMD EPYC), summing to 93 s.", "r²SCAN+rVV10 single point with band energies, 3 runs (44 atoms, 36 k-points): from 8 s (bands at 30 k-points) to 19 s (bands at 89 k-points) on 16 vCPUs (AMD EPYC), summing to 39 s.", "Together these used 43 vCPU-minutes."]}}